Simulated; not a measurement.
{"formula": "MgAlON", "space_group": "Pca2_1", "property": "surface energy and band edges", "of": {"face": "(1 0 0)", "termination": "MgAlN, with O at 0.12 Å beneath it as cut"}, "method": {"name": "r²SCAN on a slab, with HSE06 for the band edges that are marked so", "program": "dft", "known_error": "In our tests on ten faces, ionisation energies were on average 0.4 eV off in HSE06 and 0.8 in r²SCAN, and up to 1.1 and 1.7 too low (MgO), and seven faces' affinities 0.3 and 0.4 eV off on average, and up to 0.9 and 1.2; the surface energy is untested."}, "notes": ["The band edges are the crystal's own, and leave out the face's states in the gap.", "The cut breaks 6.2 Al–N (1.87 Å) and 6.2 Mg–O (2.00 Å) bonds per nm², for the two new faces together.", "The slab is bare and stoichiometric. A learned potential (PET-OMat) chose its cut and starting positions, from which r²SCAN relaxed it, with its middle held. A reconstruction may have been missed.", "The remaining notes are on the crystal's structure and ground state.", "The gap in r²SCAN is typically 20 to 30% too narrow, by our tests."], "values": {"surface_energy_J_per_m2": 1.91, "ionisation_energy_eV": 5.44, "electron_affinity_eV": 1.87, "ionisation_energy_hse06_eV": 5.97, "electron_affinity_hse06_eV": 1.64, "gap_at_face_eV": 2.57, "filled_surface_states_above_valence_top_eV": 0.51, "empty_surface_states_below_conduction_bottom_eV": 0.5, "tensile_surface_stress_averaged_over_directions_N_per_m": -1.3, "outer_atoms_move_out_from_slab_middle_A": {"Mg": -0.12, "Al": -0.32, "N": -0.03}}, "structure": {"cell": {"a": 5.525, "b": 6.355, "c": 5.062}, "sites": [["Mg", "4a", 0.0829, 0.1343, 0], ["Al", "4a", 0.0867, 0.6143, 0.0067], ["O", "4a", 0.067, 0.1382, 0.6016], ["N", "4a", 0.0975, 0.6105, 0.6374]], "relaxed_in": "r²SCAN", "starting_structure": "a calculated one from the Open Quantum Materials Database", "slab": {"atoms": 48, "thickness_A": 16.6, "surface_cell": {"a": 5.06, "b": 6.35, "gamma": 90.0}}}, "ground_state": {"method": "r²SCAN", "program": "dft", "energy_above_hull_meV_per_atom": 85, "magnetic_order": "none"}, "run_times": {"this_property": ["The learned potential PET-OMat, first guess at the structure, which DFT may not use (16 atoms): 8 s on 4 vCPUs (Intel Xeon).", "The learned potential PET-OMat, screening and relaxations of candidate slabs, 3 runs (at most 128 atoms): from 60 s (1 face) to 7.9 min (13 faces) on 16 vCPUs, summing to 11 min.", "r²SCAN relaxation in a fixed cell (32 atoms, 12 k-points, cell with vacuum, 4 steps): 20 s on 4 vCPUs (Intel Xeon 6975P-C).", "r²SCAN relaxation in a fixed cell, 7 runs (cell with vacuum): from 15 s (48 atoms, 12 k-points, 3 steps) to 35 s (80 atoms, 8 k-points, 5 steps) on 16 vCPUs (AMD EPYC), summing to 2.5 min.", "r²SCAN single point, 8 runs: from 10 s (16 atoms, 4×4×4 k-mesh) to 37 s (48 atoms, 16 k-points, cell with vacuum) on 4 vCPUs, summing to 2.4 min.", "r²SCAN single point, 9 runs (cell with vacuum): from 8 s (48 atoms, 6 k-points) to 33 s (80 atoms, 12 k-points) on 16 vCPUs (AMD EPYC), summing to 3.1 min.", "r²SCAN single point with band energies, 4 runs (cell with vacuum): from 30 s (48 atoms, 16 k-points, bands at 29 k-points) to 84 s (80 atoms, 12 k-points, bands at 29 k-points) on 16 vCPUs (AMD EPYC), summing to 3.6 min.", "r²SCAN single point with band energies, 2 runs (16 atoms, bands at 1 k-point): 9 s (36 k-points) and 11 s (54 k-points) on 4 vCPUs (AMD EPYC).", "HSE06 single point (16 atoms, 36 k-points): 10 s on 16 vCPUs (AMD EPYC).", "HSE06 single point, 4 runs (cell with vacuum): from 29 s (32 atoms, 9 k-points) to 53 s (48 atoms, 6 k-points) on 16 vCPUs (AMD EPYC), summing to 2.7 min.", "Together these used 6.3 vCPU-hours.", "These runs were for 4 cuts of its faces together."]}}